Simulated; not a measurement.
{"formula": "BaYCuSe3", "space_group": "Cmcm", "property": "core-level binding energy in X-ray photoemission", "of": {"line": "Cu 2p3/2"}, "method": {"name": "HSE06 without the valence electrons' spin–orbit coupling, with a core electron taken out of one atom in a supercell of 36 atoms, and the valence electrons relaxed (ΔSCF)", "program": "dft", "known_error": "In our tests without moments, this calculation in HSE06 put 15 measured lines of elements past Ti too low by 0.4 to 2.8 eV, so only differences between one element's crystals should be set against measurements."}, "notes": ["The hole leaves the supercell charged. The DFT code adds 0.31 eV for its periodic images, with the electrons' permittivity of 6.2 to 7.0 that it gives in r²SCAN.", "Counted from the valence band's top, an energy tells as much of that top as of the atom's charge, and a spectrum that is counted from the Fermi level would lie higher.", "The energies are the calculation's own, with no measured line to set their scale. In the supercell, the DFT code's search for a lower state of the electrons was off. Satellites, vibrations and surfaces are left out.", "The remaining notes are on the crystal's structure and ground state.", "r²SCAN+rVV10 puts Cu's and Ag's filled d levels too high, so such a compound's gap is typically 0.6 to 1.1 eV too narrow, and can close."], "structure": {"cell": {"a": 4.148, "b": 13.908, "c": 10.591}, "sites": [["Ba", "4c", 0, 0.2538, 0.25], ["Y", "4a", 0, 0, 0], ["Cu", "4c", 0, 0.533, 0.25], ["Se", "4c", 0, 0.9321, 0.25], ["Se", "8f", 0, 0.3648, 0.5616]], "relaxed_in": "r²SCAN+rVV10", "starting_structure": "a calculated one from the Materials Project"}, "values": {"binding_energy_from_the_valence_band_top_eV": 929.7, "counted_from": "the valence band's top"}, "ground_state": {"method": "r²SCAN+rVV10", "program": "dft", "energy_above_hull_meV_per_atom": 0, "magnetic_order": "none"}, "notes_on_the_results": {"notes": ["The same calculation in plain r²SCAN gives 935.51 eV. Part of that difference is the core's own, and alike in all of the element's crystals."]}, "run_times": {"this_property": ["HSE06 single point (12 atoms, 24 k-points): 17 s on 16 vCPUs (AMD EPYC).", "r²SCAN DFPT permittivity and Born charges with their ground state (12 atoms, 120 k-points, further k-points of its own for the field's response): 46 s on 16 vCPUs (AMD EPYC).", "pydefect, image-charge correction: 2 s on 4 vCPUs (AMD EPYC).", "HSE06 ΔSCF core-level binding energy from a ground state and a spin-polarised core-hole run (36 atoms, 8 k-points): 15 min on 32 vCPUs (Intel Xeon).", "r²SCAN+rVV10 single point (12 atoms, 24 k-points): 10 s on 4 vCPUs (AMD EPYC).", "r²SCAN single point (12 atoms, 24 k-points): 9 s on 4 vCPUs (Intel Xeon).", "r²SCAN ΔSCF core-level binding energy from a ground state and a spin-polarised core-hole run (36 atoms, 8 k-points): 86 s on 16 vCPUs (AMD EPYC).", "Together these used 8.7 vCPU-hours."]}}